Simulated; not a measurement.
{"formula": "Co3Ni12Ga", "space_group": "P4/mmm", "property": "relaxed structure and formation energy", "method": {"name": "r²SCAN", "program": "dft", "known_error": "On magnetic metals in our tests, it missed measured formation enthalpies by 0.08 eV per atom and volumes by 2% on average. Its competing phases and elements may have used any of our builds. Put on one zero, their energies agreed within 0.13 meV per atom in nine of ten, but about one magnetic run in fifty ended in another state."}, "notes": ["A learned potential took the relaxation's first steps, and DFT finished it. No distortion of lower symmetry was looked for, except any that an order of spins or orbitals brings, so the crystal may be unstable against one.", "The hull is built from a list of measured and predicted phases of these elements, in the same method. Most of those were relaxed by a learned potential and then loosely by DFT, which in a few left the potential's cell as it was.", "In our tests the cohesive energies of 22 transition metals missed by 0.4 eV per atom on average, and a compound carries its elements' errors in proportion.", "The states at the Fermi level are averaged over about 0.1 eV.", "A label such as Co1 counts that element's sites, in the structure's order.", "The formation energy is relative to ferromagnetic fcc Co (lower in r²SCAN than its usual form), ferromagnetic fcc Ni and α-Ga.", "Our list of phases has no other structure of this formula, so none was compared.", "r²SCAN puts the magnetic metals Cr, Fe and Co too low in energy beside many of their compounds, so one that has been made can seem unstable, most of all where that element is among its competing phases. In our tests, the formation energies of CoSb, Co₂P, Zr₂Co, HfCo₂, FeGe, FeSi and Cr₃Si lay about 0.1 to 0.2 eV per atom above measured ones, but those of Pt's alloys with Cr or Fe (CrPt₃, FePt, FePt₃ and Fe₃Pt) lay about as far below.", "r²SCAN can give a metal moments that are too large, or that the real one lacks, and can choose the wrong order."], "caution": "Some of these results are doubtful; see the notes after them.", "structure": {"cell": {"a": 3.492, "c": 14.092}, "sites": [["Co", "1a", 0, 0, 0], ["Co", "2g", 0, 0, 0.2485], ["Ni", "1c", 0.5, 0.5, 0], ["Ni", "1d", 0.5, 0.5, 0.5], ["Ni", "2h", 0.5, 0.5, 0.2486], ["Ni", "4i", 0, 0.5, 0.1241], ["Ni", "4i", 0, 0.5, 0.3716], ["Ga", "1b", 0, 0, 0.5]], "relaxed_in": "r²SCAN", "before_relaxation": {"source": "a calculated one from the Alexandria database", "space_group": "P4/mmm", "cell": {"a": 3.538, "c": 14.116}, "sites": [["Co", "1a", 0, 0, 0], ["Co", "2g", 0, 0, 0.2481], ["Ni", "1c", 0.5, 0.5, 0], ["Ni", "1d", 0.5, 0.5, 0.5], ["Ni", "2h", 0.5, 0.5, 0.2475], ["Ni", "4i", 0, 0.5, 0.1237], ["Ni", "4i", 0, 0.5, 0.3703], ["Ga", "1b", 0, 0, 0.5]]}}, "values": {"formation_energy_eV_per_atom": -0.058, "energy_above_hull_meV_per_atom": 21, "cohesive_energy_eV_per_atom": 4.61, "band_gap_eV": 0.0, "states_at_fermi_level_per_eV_per_atom": 0.88, "unenhanced_sommerfeld_coefficient_mJ_per_K2_per_mol_of_atoms": 2.08, "density_g_per_cm3": 9.19, "volume_Å3_per_atom": 10.74, "magnetic_order": "ferromagnetic", "kind_of_order_is_decided_in_this_method": false, "net_moment_μB_per_formula_unit": 13.72, "dimensions_of_bonding": 3, "is_polar": false, "nearest_neighbours_Å": {"Co–Ni": 2.46, "Ni–Ni": 2.46, "Ni–Ga": 2.47}, "neighbours": {"Co1 and Co2": "12 Ni at 2.46 to 2.47 Å [cuboctahedron]", "Ni1, Ni3 and Ni4": "4 Co at 2.47 Å and 8 Ni at 2.46 to 2.47 Å [cuboctahedron]", "Ni2": "4 Ga at 2.47 Å and 8 Ni at 2.51 Å [cuboctahedron]", "Ni5": "8 Ni (2 at 2.46, 4 at 2.47 and 2 at 2.51 Å), 2 Co at 2.46 Å and 2 Ga at 2.51 Å [cuboctahedron]", "Ga": "12 Ni (4 at 2.47 and 8 at 2.51 Å) [cuboctahedron]"}, "shortest_distances_of_other_pairs_Å": {"Co–Co": 3.49, "Ga–Ga": 3.49, "Co–Ga": 3.54}, "lowest_mixture_of_other_formulas": [{"formula": "CoNi8", "space_group": "I4/mmm", "share_of_atoms": 0.482, "formation_energy_eV_per_atom": -0.007, "structure_is_from": "Alexandria"}, {"formula": "CoNi", "space_group": "Pmma", "share_of_atoms": 0.268, "formation_energy_eV_per_atom": -0.024, "structure_is_from": "our own calculations"}, {"formula": "Ni3Ga", "space_group": "Pm-3m", "share_of_atoms": 0.25, "formation_energy_eV_per_atom": -0.278, "structure_is_from": "the Materials Project"}], "energy_above_that_mixture_meV_per_atom": 21}, "notes_on_the_results": {"notes": ["The relaxed crystal is itself among the listed phases, one from Alexandria.", "The magnetic order is undecided, since the lowest states are too close to rank with confidence."]}, "run_times": {"relaxation_and_ground_state": ["The learned potential PET-OMat, first guess at the structure, which DFT may not use (16 atoms): 7 s on 4 vCPUs (AMD EPYC).", "r²SCAN single point, 20 runs (16 atoms): from 14 s (196 k-points, light settings) to 37 s (256 k-points, spin-polarised, light settings) on 4 vCPUs (AMD EPYC), summing to 8.7 min.", "r²SCAN single point, 23 runs (spin-polarised): from 17 s (32 atoms, 98 k-points, light settings) to 1.9 min (32 atoms, 784 k-points) on 16 vCPUs, summing to 15 min.", "r²SCAN relaxation, 4 runs (spin-polarised): from 16 s (16 atoms, 256 k-points, 2 steps) to 66 s (32 atoms, 128 k-points, 4 steps) on 16 vCPUs (AMD EPYC), summing to 2.8 min.", "r²SCAN single point, 7 runs (32 atoms, 100 k-points, spin-polarised, light settings): 82 s to 2.5 min each on 16 vCPUs, summing to 13 min.", "r²SCAN single point with band energies (16 atoms, 1,568 k-points, bands at 141 k-points, spin-polarised): 76 s on 16 vCPUs (AMD EPYC).", "Together these used 9.2 vCPU-hours."]}}